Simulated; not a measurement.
{"formula": "Ti3W2O12", "space_group": "Pbcn", "property": "refractive index and optical absorption", "method": {"name": "r²SCAN by independent particles, moved to HSE06's gap, without excitons, local fields, phonons or spin–orbit coupling", "program": "dft", "known_error": "In our tests on 54 crystals with direct gaps over 1.2 eV, it missed the refractive index measured below the gap by 3% on average, while Abbe numbers were about a quarter too high, and absorption near the edge was often only half the measured."}, "notes": ["If p, d or f levels of W form a band edge, spin–orbit coupling mixes them, which can brighten a weak or forbidden transition, though not one that parity forbids, and can shrink the spread between polarisations.", "The onsets share the error of HSE06's gap. In our tests on 25 oxides of early transition metals to which it gave 2 to 4 eV, HSE06 missed the measured gap, mostly an edge of absorption, by 0.4 eV on average, and was usually too wide.", "Coordinates of k are in the reciprocal axes of the conventional cell.", "The remaining notes are on the crystal's structure and ground state.", "The gap in r²SCAN is typically 20 to 30% too narrow, by our tests."], "values": {"refractive_index_at_long_wavelengths": 2.06, "electronic_permittivity": 4.22, "refractive_index_at_589_nm": 2.14, "refractive_index_at_589_nm_by_polarisation": {"along a": 2.13, "along b": 2.15, "along c": 2.15}, "birefringence_at_long_wavelengths": 0.019, "birefringence_at_589_nm": 0.024, "abbe_number": 16, "onset_of_direct_absorption_at_1_per_μm_eV": 3.9, "onset_above_band_gap_eV": 0.18, "onset_of_direct_absorption_at_10_per_μm_eV": 4.36, "direct_absorption_at_589_nm_per_μm": 0, "efficiency_of_an_ideal_solar_cell_0.5_μm_thick_by_direct_absorption_percent": 0.1}, "structure": {"cell": {"a": 12.956, "b": 9.249, "c": 9.326}, "sites": [["Ti", "4c", 0, 0.025, 0.25], ["Ti", "8d", 0.1411, 0.3925, 0.6149], ["W", "8d", 0.1208, 0.2481, 0.9677], ["O", "8d", 0.0219, 0.3146, 0.5668], ["O", "8d", 0.0676, 0.1384, 0.1223], ["O", "8d", 0.0915, 0.0895, 0.8415], ["O", "8d", 0.1374, 0.4132, 0.0842], ["O", "8d", 0.1627, 0.3559, 0.8034], ["O", "8d", 0.2459, 0.3146, 0.5051]], "relaxed_in": "r²SCAN", "starting_structure": "a calculated one from the Materials Project"}, "ground_state": {"method": "r²SCAN", "program": "dft", "energy_above_hull_meV_per_atom": 106, "magnetic_order": "none"}, "notes_on_the_results": {"notes": ["Every transition is moved up by 0.99 eV, which makes the least direct gap 3.85 eV, as in HSE06. The band gap in HSE06 is 3.73 eV, and without phonons nothing is absorbed between the two.", "The transition across r²SCAN's least direct gap, at the zone-boundary point k = (0, 0.5, 0), is weak: its Kane energy 2|p|²/m is 0.10 eV, as a mean over polarisations (0.05 along a, 0.02 along b and 0.24 along c). Several states lie at each end, and the Kane energy is summed over those at one end. The first transition at that point whose mean Kane energy is 1 eV or more lies 0.88 eV higher.", "Some polarisation reaches 1 per μm at 3.87 eV, and at 4.06 eV all of them do, a spread of 0.19 eV. By axis, it is first reached at 4.06 eV along a, 3.94 eV along b and 3.87 eV along c. In between, the strongest absorption falls back to 1.7 per μm, at 3.98 eV.", "Up to 11 eV, the mean ε₂, smoothed by 0.1 eV, has peaks of 8.2 at 5.2 eV and 4.5 at 9.3 eV.", "The remaining notes are on the crystal's structure and ground state.", "The crystal's relaxation began in space group P2_1/c with 68 atoms in the primitive cell, and ended within 0.03 Å of the higher symmetry of space group Pbcn."]}, "run_times": {"this_property": ["HSE06 single point with band energies (68 atoms, 4 k-points, bands at 6 k-points): 84 s on 32 vCPUs (AMD EPYC).", "r²SCAN single point with independent-particle optics (68 atoms, 18 k-points, 598 bands, k·p interpolation between the k-points): 3.5 min on 16 vCPUs (Intel Xeon).", "r²SCAN single point with independent-particle optics (68 atoms, 18 k-points, 1 k-point for the optics, 212 empty bands): 95 s on 16 vCPUs (Intel Xeon).", "Together these used 2.1 vCPU-hours."]}}